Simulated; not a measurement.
{"formula": "RbBaZn2F8", "space_group": "I-4", "property": "band gap", "method": {"name": "HSE06, without phonons or spin–orbit coupling", "program": "dft", "known_error": "In our tests HSE06 and r²SCAN disagreed on which magnets are half-metals, as on Co₂MnSi and Co₂FeSi, and we have no test of one spin's gap against measurement."}, "notes": ["HSE06 exaggerates a metal's splitting of the spins, and can make a half-metal of one that really has no such gap, or no moments.", "The calculation keeps the crystal's symmetry, so it could miss a gap that needs orbitals or charges to order, or atoms to pair.", "The remaining notes are on the crystal's structure and ground state.", "Without a U, r²SCAN can turn an insulating oxide or halide with moments into a metal.", "r²SCAN can give a metal moments that are too large, or that the real one lacks, and can choose the wrong order."], "caution": "The crystal's structure or ground state is in some doubt; see the notes after the results.", "structure": {"cell": {"a": 5.841, "c": 12.16}, "sites": [["Rb", "2a", 0, 0, 0], ["Ba", "2c", 0, 0.5, 0.25], ["Zn", "2b", 0, 0, 0.5], ["Zn", "2d", 0, 0.5, 0.75], ["F", "8g", 0.1272, 0.2453, 0.422], ["F", "8g", 0.1508, 0.7431, 0.816]], "relaxed_in": "r²SCAN", "starting_structure": "a calculated one from the Alexandria database"}, "values": {"band_gap_eV": 0.0, "gap_of_one_spin_eV": 7.57, "sizes_of_the_largest_moments_within_atomic_spheres_μB": {"Zn": 0.19, "F": 0.14}}, "ground_state": {"method": "r²SCAN", "program": "dft", "energy_above_hull_meV_per_atom": 112, "band_gap_eV": 0.0, "magnetic_order": "ferromagnetic", "kind_of_order_is_decided_in_this_method": false}, "notes_on_the_results": {"notes": ["The bands touch, cross or nearly do, so any gap is under 0.05 eV.", "The band edges aren't followed once the gap has closed, so how far the bands overlap or have crossed is unknown.", "It is a half-metal in HSE06: the majority spin has a gap of 7.57 eV, with the Fermi level about 0.5 eV above the gap's lower edge.", "In r²SCAN it is a half-metal too.", "The remaining notes are on the crystal's structure and ground state.", "The magnetic order is undecided, since the lowest states are too close to rank with confidence.", "The Zn ions lie on a symmetry axis and, by a rough count from the net moment, may have their d level partly filled. Uniform strains that split it led to no clearly lower state, but no run started from a Jahn–Teller distortion that alternates from ion to ion. So r²SCAN could have missed a gap that needs such a distortion, or an order of the orbitals or charges.", "The ground state's Fermi level lies about 0.1 eV below a gap of about 5.9 eV, with 1 hole between them for every 12 atoms."]}, "run_times": {"this_property": ["HSE06 single point with band energies (12 atoms, 75 k-points, bands at 8 k-points, spin-polarised): 72 s on 16 vCPUs (Intel Xeon)."]}}